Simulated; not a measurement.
{"formula": "Zn2SnSiAs4", "space_group": "I-4", "property": "piezoelectric response", "method": {"name": "r²SCAN, from the Berry phases and stresses of strained cells, the Born charges and the vibrations at Γ, at 0 K", "program": "dft", "known_error": "In our tests of r²SCAN on three crystals like wurtzite, d₃₃ was 2 to 20% from the measured one, and a soft crystal's coefficients, or those whose electrons' and atoms' parts largely cancel, can be much further off."}, "notes": ["The coefficients are the independent ones of one domain, in Voigt's notation, with x along a and y in the plane of a and b. e is for a held strain, and d for a free crystal.", "The values leave out spin–orbit coupling."], "caution": "Some of these results are doubtful; see the notes after them.", "structure": {"cell": {"a": 5.731, "c": 11.359}, "sites": [["Zn", "2a", 0, 0, 0], ["Zn", "2c", 0, 0.5, 0.25], ["Sn", "2b", 0, 0, 0.5], ["Si", "2d", 0, 0.5, 0.75], ["As", "8g", 0.2298, 0.2454, 0.8672]], "relaxed_in": "r²SCAN", "starting_structure": "a calculated one from the Open Quantum Materials Database"}, "values": {"largest_longitudinal_e_C_per_m2": 0.09, "largest_longitudinal_d_pC_per_N": 0.9, "largest_shear_d_pC_per_N": 2.3, "size_of_hydrostatic_d_pC_per_N": 0.0, "largest_longitudinal_g_mV_m_per_N": 6.8, "largest_thickness_coupling_k2_percent": 0.0, "largest_shear_thickness_coupling_k2_percent": 0.1, "largest_clamped_film_e31f_C_per_m2": 0.11, "largest_harvesting_figure_GPa": 0.1, "e_C_per_m2": {"e14": 0.05, "e15": -0.02, "e31": -0.03, "e36": 0.11}, "d_pC_per_N": {"d14": 1.0, "d15": -0.3, "d31": -0.6, "d36": 2.1}, "elastic_constants_GPa": {"C11": 106, "C12": 49.2, "C13": 51.1, "C33": 106, "C44": 53.3, "C66": 51.9, "C16": -0.8}}, "ground_state": {"method": "r²SCAN", "program": "dft", "energy_above_hull_meV_per_atom": 7, "magnetic_order": "none"}, "notes_on_the_results": {"notes": ["The longitudinal e is largest in size along (x, y, z) = (0.49, 0.65, 0.58), at +0.09 C/m². Of that, +0.73 comes from the electrons with the atoms held, and −0.64 from the atoms' shifts.", "A plate's most nearly longitudinal thickness vibration has a coupling k² of under 0.1%, however the plate is cut. A shear thickness vibration's k² is up to 0.1%, with the normal along (x, y, z) = (−0.12, 0.70, 0.71). Its motion is along (x, y, z) = (0.99, 0.12, 0.09), with an e of 0.08 C/m² in size and a stiffness at zero field of 51.8 GPa. The static permittivity along that normal is 14.1.", "In a film that its substrate holds in the plane, the transverse coefficient e₃₁,f, which is the charge on its faces for a stretch in the plane, is up to 0.11 C/m² in size, with the film's normal along c. With that normal, e₃₁,f is −0.11 C/m² for a stretch along (x, y, z) = (0.80, −0.59, 0.00), against +0.11 for one across that. Of the −0.11, −0.64 comes from the electrons with the atoms held, and +0.53 from the atoms' shifts. The harvesting figure e₃₁,f²/ε is up to 0.1 GPa, with the normal along c, where the film's relative permittivity is 14.1.", "In size, the largest longitudinal d is 0.9 pC/N, along (x, y, z) = (0.45, 0.68, 0.58). The largest voltage coefficient g of a plate with electrodes on its faces, which is d over the free crystal's permittivity, both along its normal, is 6.8 mV m/N, along (x, y, z) = (0.45, 0.68, 0.58). The largest shear coefficient of any cut is 2.3 pC/N in size, with the field along c, and the shear in the plane normal to the field. The crystal isn't polar, so an equal pressure on all sides gives no polarisation.", "The electrons' and the atoms' parts largely cancel, so e and the figures that follow from it are rough.", "The remaining notes are on the crystal's structure and ground state.", "At its size, the gap in r²SCAN is typically 20 to 40% too narrow, by our tests, and can be under half the real one."]}, "run_times": {"this_property": ["r²SCAN DFPT Γ-point phonons, permittivity and Born charges with their ground state (8 atoms, 128 k-points, 1,920-point non-uniform k-mesh for the field's response in a reduced basis): 13 min on 16 vCPUs (AMD EPYC).", "r²SCAN single point with Berry-phase polarisation (8 atoms, 8×8×8 k-mesh): 71 s on 4 vCPUs (AMD EPYC).", "r²SCAN single point with Berry-phase polarisation, 4 runs (8 atoms, 8×8×8 k-mesh): 44 s to 1.8 min each on 16 vCPUs (AMD EPYC), summing to 4.3 min.", "Together these used 4.6 vCPU-hours."]}}